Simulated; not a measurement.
{"material": "YGa on AlGaN₂(0001)", "family": "contacts to nitride semiconductors", "design": {"semiconductor": "AlGaN2", "face": "(0001)", "contact": "YGa"}, "name": "YGa on AlGaN₂(0001)", "semiconductor": "AlGaN2", "semiconductor_face": "(0001)", "contact": "YGa", "contact_structure": "relaxed from COD 2310244", "contact_space_group": "Cmcm", "spin": "none, so any magnetic order is left out", "terminating_element": null, "segregated_element": null, "method": "Periodic cells of alternating semiconductor and contact, each with two interfaces and its own orientation of the contact, which takes the strain. The learned potential PET-MAD chose each cell's endings and arrangement. Our DFT code then relaxed all but the semiconductor's middle in r²SCAN (PAW, 480 eV). A barrier joins r²SCAN's Fermi level to the bulk's HSE06 band edges through the electrostatic potential in that middle, with spin–orbit coupling in the valence edge. It is the named face's, and the interface energy is the mean of that face's and the opposite one's. The interface energy is against the bulk semiconductor and the strained contact, whose strain energy is the learned potential's, at the chemical potentials given, which are in the middle of any range that is left free, and against the pure element for any added atoms. That with no reservoir has each cell at the potentials that favour it least, of those that the two crystals allow with the difference between the two mixed elements held as given. A relaxation has settled once its forces are under 0.12 eV/Å and the next step promises under 0.03 eV, or once they are under 0.35 eV/Å and two steps have gained under 0.03 eV.", "check_against_measurements": {"summary": "This method failed its comparison with measurements on such contacts. Against published electron barriers of 13 contacts on GaN and AlN, it was 1.16 eV off (root mean square), though studies of n-type and p-type layers differ by more than that among themselves. Within one study, the difference between two contacts was 1.00 eV off, which is worse than the 0.42 eV of predicting none. AlGaN₂, BN, most compounds and interface energies are unchecked. That comparison came before the search was made to favour stoichiometric faces, and a rerun of most of its cases was still worse than predicting none. The calculated gaps of GaN and AlN are 3.15 and 5.61 eV, against a measured 3.43 (Liu et al., MRS Proceedings) and 6.02 (Physical Review B 82, 075208, 2010). So these values are this method's, and aren't known to be a real contact's.", "properties": {}}, "notes": ["across this face the ordered alloy is a stack of pure planes, and each face is tried with only three of its four endings, so which parent compound's layer the contact meets, and a surplus of up to a plane, needn't be a preference", "on this polar face the barrier is rough, as the potential's slope in the semiconductor's middle is followed in a straight line to the face", "every interface is clean and at 0 K; the search lets the outer 3 to 4 Å of each crystal mix, which for a reactive metal can take up most or all of the contact, as that may be only 11 Å thick", "the search is short and can miss the lowest arrangement, and the barriers have no image lowering or band bending", "the k-mesh is shifted to leave out the zone's centre, so states at a band's very edge aren't sampled; a negative barrier means that the Fermi level lies in the band, and its size is rough", "VASP supplied the band edges' small steps from the k-mesh to the true extrema, and the spin–orbit shift", "the two mixed elements' chemical potentials differ as the energies of formation of AlN and GaN do, or as nearly as the contact allows", "in choosing the cells, any more or less N than a stoichiometric face has was priced at whichever end of the semiconductor's range of chemical potentials favours it least", "AlGaN₂ is an ordered crystal, which stands for the alloy with equal parts", "the search could add or remove outer atoms, so the element that meets the contact needn't be the one that usually ends this face"], "electron_barrier_eV": 0.97, "hole_barrier_eV": 3.21, "hse06_band_gap_eV": 4.18, "interface_energy_J_per_m2": 0.5, "interface_energy_with_no_reservoir_J_per_m2": 1.28, "values_are": "means over the cells", "cells_without_a_result": 0, "barrier_standard_error_eV": 0.16, "barrier_standard_error_is": "from these cells' scatter", "chemical_potentials_against_the_elements_eV": {"Al": -2.6, "Ga": -0.65, "N": -0.65, "Y": -0.91}, "cells": [{"contact_face": "(110)", "contact_strains_percent": [3.1, -6.7], "area_angstrom2": 68.5, "formula": "Al32Ga50N69Y24", "electron_barrier_eV": 1.1, "hole_barrier_eV": 3.09, "interface_energy_J_per_m2": 0.55, "rough_electron_barrier_at_the_opposite_face_eV": 0.52, "k_mesh": [6, 2, 1], "largest_force_eV_per_angstrom": 0.146, "relaxation_settled": true, "thickest_mixed_layer_angstrom": 0.2, "contact_atoms": 42, "contact_atoms_over_3.6_angstrom_from_the_semiconductors": 26, "structure_from_the_learned_potential": {"lattice_angstrom": [[0.0, 5.448, 0.0], [-12.582, 0.0, 0.0], [-3.879, -1.678, 35.683]], "species": ["Ga", "Ga", "Ga", "Ga", "Ga", "Ga", "Y", "Y", "Y", "Y", "Y", "Y", "N", "N", "N", "N", "N", "N", "N", "N", "Ga", "Ga", "Ga", "Ga", "Ga", "Ga", "Ga", "Ga", "N", "N", "N", "N", "N", "N", "N", "N", "Al", "Al", "Al", "Al", "Al", "Al", "Al", "Al", "N", "N", "N", "N", "N", "N", "N", "N", "Ga", "Ga", "Ga", "Ga", "Ga", "Ga", "Ga", "Ga", "N", "N", "N", "N", "N", "N", "N", "N", "Al", "Al", "Al", "Al", "Al", "Al", "Al", "Al", "N", "N", "N", "N", "N", "N", "N", "N", "Ga", "Ga", "Ga", "Ga", "Ga", "Ga", "Ga", "Ga", "N", "N", "N", "N", "N", "N", "N", "N", "Al", "Al", "Al", "Al", "Al", "Al", "Al", "Al", "N", "N", "N", "N", "N", "N", "N", "N", "Ga", "Ga", "Ga", "Ga", "Ga", "Ga", "Ga", "Ga", "Al", "Al", "Al", "N", "Al", "Al", "N", "N", "N", "N", "N", "N", "N", "Al", "Al", "Al", "Y", "N", "Y", "N", "N", "Y", "N", "N", "Y", "Y", "Y", "Ga", "Ga", "Ga", "Ga", "Ga", "Ga", "Y", "Y", "Y", "Y", "Y", "Y", "Ga", "Ga", "Ga", "Ga", "Ga", "Ga", "Y", "Y", "Y", "Y", "Y", "Y"], "cartesian_positions_angstrom": [[-8.958, 2.124, -14.696], [-0.487, 2.135, -14.692], [-4.729, 2.063, -14.502], [-11.01, 3.727, -14.39], [-6.895, 3.739, -14.208], [-2.552, 3.752, -14.206], [-11.012, 0.994, -12.789], [-2.432, 1.084, -12.68], [-7.019, 1.081, -12.68], [-4.726, 4.053, -12.313], [-9.125, 3.713, -12.221], [-0.313, 3.715, -12.218], [-11.011, 2.668, -10.749], [-0.017, 5.411, -10.676], [-9.422, 5.41, -10.679], [-6.237, 0.041, -10.628], [-3.202, 0.044, -10.625], [-7.853, 2.682, -10.607], [-1.586, 2.684, -10.605], [-4.719, 2.837, -10.439], [-9.428, 1.749, -9.89], [-0.012, 1.75, -9.889], [-11.01, 4.502, -9.891], [-7.769, 4.556, -9.848], [-1.669, 4.558, -9.847], [-6.26, 1.864, -9.826], [-3.178, 1.866, -9.824], [-4.718, 4.66, -9.671], [-11.009, 4.519, -7.966], [-9.442, 1.8, -7.954], [-12.575, 1.8, -7.953], [-7.854, 4.542, -7.928], [-1.582, 4.543, -7.926], [-6.293, 1.82, -7.893], [-3.142, 1.82, -7.892], [-4.718, 4.572, -7.799], [-11.009, 2.706, -7.336], [-9.441, 5.438, -7.332], [-7.874, 2.719, -7.32], [-1.562, 2.72, -7.32], [-12.576, 5.438, -7.331], [-4.718, 2.724, -7.278], [-6.309, 0.021, -7.259], [-3.128, 0.021, -7.258], [-9.443, -0.003, -5.461], [-11.01, 2.722, -5.462], [-6.304, 5.453, -5.408], [-7.874, 2.726, -5.45], [-3.135, 5.453, -5.407], [-4.72, 2.724, -5.418], [0.004, -0.003, -5.46], [-1.565, 2.726, -5.448], [-11.01, 4.535, -4.758], [-12.578, 1.813, -4.757], [-7.876, 4.538, -4.746], [-9.441, 1.813, -4.757], [-4.719, 4.545, -4.74], [-6.299, 1.825, -4.74], [-1.562, 4.538, -4.746], [-3.139, 1.826, -4.74], [-11.009, 4.54, -2.798], [-12.582, 1.816, -2.798], [-7.864, 4.54, -2.798], [-9.436, 1.816, -2.798], [-4.718, 4.54, -2.798], [-6.291, 1.816, -2.798], [-1.573, 4.54, -2.798], [-3.145, 1.816, -2.798], [-9.436, 0.0, -2.226], [-11.009, 2.724, -2.226], [-6.291, 5.448, -2.226], [-7.864, 2.724, -2.226], [-3.145, 5.448, -2.226], [-4.718, 2.724, -2.226], [0.0, 0.0, -2.226], [-1.573, 2.724, -2.226], [-9.436, 0.0, -0.334], [-11.009, 2.724, -0.334], [-6.291, 5.448, -0.334], [-7.864, 2.724, -0.334], [-3.145, 5.448, -0.334], [-4.718, 2.724, -0.334], [0.0, 0.0, -0.334], [-1.573, 2.724, -0.334], [-11.009, 4.54, 0.334], [-12.582, 1.816, 0.334], [-7.864, 4.54, 0.334], [-9.436, 1.816, 0.334], [-4.718, 4.54, 0.334], [-6.291, 1.816, 0.334], [-1.573, 4.54, 0.334], [-3.145, 1.816, 0.334], [-11.009, 4.54, 2.3], [-12.582, 1.816, 2.3], [-7.864, 4.54, 2.3], [-9.436, 1.816, 2.3], [-4.718, 4.54, 2.3], [-6.291, 1.816, 2.3], [-1.573, 4.54, 2.3], [-3.145, 1.816, 2.3], [-9.436, 0.0, 2.872], [-11.009, 2.724, 2.872], [-6.291, 5.448, 2.872], [-7.864, 2.724, 2.872], [-3.145, 5.448, 2.872], [-4.718, 2.724, 2.872], [0.0, 0.0, 2.872], [-1.573, 2.724, 2.872], [-9.396, -0.018, 4.752], [-10.989, 2.704, 4.878], [-6.29, 5.47, 4.819], [-7.825, 2.761, 4.781], [-3.182, 5.442, 4.769], [-4.748, 2.767, 4.799], [-0.011, -0.043, 4.739], [-1.606, 2.72, 4.834], [-10.972, 4.6, 5.326], [-12.611, 1.758, 5.244], [-7.83, 4.551, 5.524], [-9.303, 1.77, 5.362], [-4.746, 4.563, 5.545], [-6.287, 1.83, 5.506], [-1.623, 4.581, 5.36], [-3.251, 1.788, 5.388], [-11.001, 2.677, 7.212], [-1.56, 2.692, 7.388], [0.026, 5.392, 7.819], [-12.576, 1.739, 7.334], [-7.941, 2.746, 8.077], [-3.049, 0.066, 8.132], [-11.032, 4.498, 7.313], [-3.137, 1.811, 7.368], [-1.545, 4.522, 7.366], [-9.438, 1.785, 7.343], [-7.92, 4.595, 7.511], [-4.681, 4.616, 7.546], [-6.301, 1.881, 7.495], [-4.678, 2.757, 8.066], [-9.543, 0.029, 8.092], [-6.326, 0.084, 8.192], [-10.602, 3.471, 10.52], [-10.218, 5.557, 9.846], [-2.462, 3.434, 10.596], [-6.432, 5.533, 10.083], [-4.448, 2.639, 9.891], [-6.373, 3.398, 10.677], [-12.796, 2.873, 10.772], [-2.425, 5.607, 9.933], [-4.43, 0.73, 11.114], [-13.019, 0.662, 11.159], [-8.44, 0.62, 11.17], [-4.427, 3.384, 13.03], [-8.585, 3.287, 12.777], [-12.799, 3.27, 12.788], [-2.328, 4.772, 13.353], [-6.51, 4.759, 13.47], [-10.696, 4.735, 13.29], [-6.513, 2.001, 14.607], [-2.343, 1.982, 14.565], [-10.664, 1.967, 14.56], [-4.41, 4.679, 15.732], [-12.775, 4.634, 15.544], [-8.631, 4.643, 15.607], [-4.425, 1.896, 16.917], [-12.777, 1.859, 16.848], [-8.608, 1.878, 16.904], [-6.536, 3.365, 17.435], [-2.279, 3.349, 17.374], [-10.7, 3.357, 17.39], [-6.542, 0.606, 18.74], [-2.295, 0.595, 18.64], [-10.685, 0.597, 18.712], [-4.412, 3.289, 19.645], [-12.775, 3.27, 19.631], [-8.617, 3.251, 19.722]]}, "structure_relaxed_in_r2scan": {"lattice_angstrom": [[0.0, 5.448, 0.0], [-12.582, 0.0, 0.0], [-3.978, -1.677, 35.806]], "species": ["Ga", "Ga", "Ga", "Ga", "Ga", "Ga", "Y", "Y", "Y", "Y", "Y", "Y", "N", "N", "N", "N", "N", "N", "N", "N", "Ga", "Ga", "Ga", "Ga", "Ga", "Ga", "Ga", "Ga", "N", "N", "N", "N", "N", "N", "N", "N", "Al", "Al", "Al", "Al", "Al", "Al", "Al", "Al", "N", "N", "N", "N", "N", "N", "N", "N", "Ga", "Ga", "Ga", "Ga", "Ga", "Ga", "Ga", "Ga", "N", "N", "N", "N", "N", "N", "N", "N", "Al", "Al", "Al", "Al", "Al", "Al", "Al", "Al", "N", "N", "N", "N", "N", "N", "N", "N", "Ga", "Ga", "Ga", "Ga", "Ga", "Ga", "Ga", "Ga", "N", "N", "N", "N", "N", "N", "N", "N", "Al", "Al", "Al", "Al", "Al", "Al", "Al", "Al", "N", "N", "N", "N", "N", "N", "N", "N", "Ga", "Ga", "Ga", "Ga", "Ga", "Ga", "Ga", "Ga", "Al", "Al", "Al", "N", "Al", "Al", "N", "N", "N", "N", "N", "N", "N", "Al", "Al", "Al", "Y", "N", "Y", "N", "N", "Y", "N", "N", "Y", "Y", "Y", "Ga", "Ga", "Ga", "Ga", "Ga", "Ga", "Y", "Y", "Y", "Y", "Y", "Y", "Ga", "Ga", "Ga", "Ga", "Ga", "Ga", "Y", "Y", "Y", "Y", "Y", "Y"], "cartesian_positions_angstrom": [[-8.962, 2.165, -14.753], [-0.482, 2.172, -14.748], [-4.727, 2.071, -14.573], [-11.011, 3.766, -14.396], [-6.891, 3.733, -14.244], [-2.559, 3.739, -14.235], [-11.015, 0.986, -12.833], [-2.436, 1.041, -12.774], [-7.011, 1.04, -12.774], [-4.726, 4.006, -12.363], [-9.102, 3.711, -12.267], [-0.341, 3.714, -12.267], [-11.009, 2.667, -10.691], [-0.008, 5.398, -10.612], [-9.429, 5.397, -10.614], [-6.248, 0.044, -10.589], [-3.188, 0.046, -10.587], [-7.864, 2.698, -10.546], [-1.573, 2.701, -10.542], [-4.719, 2.84, -10.401], [-9.431, 1.752, -9.897], [-0.005, 1.753, -9.896], [-11.009, 4.493, -9.889], [-7.78, 4.557, -9.85], [-1.656, 4.559, -9.847], [-6.264, 1.859, -9.847], [-3.173, 1.861, -9.846], [-4.718, 4.66, -9.696], [-11.008, 4.516, -7.925], [-9.445, 1.8, -7.922], [-12.574, 1.798, -7.921], [-7.853, 4.543, -7.897], [-1.584, 4.546, -7.895], [-6.293, 1.822, -7.873], [-3.142, 1.822, -7.872], [-4.719, 4.575, -7.795], [-11.01, 2.704, -7.334], [-9.44, 5.438, -7.335], [-7.872, 2.718, -7.332], [-1.564, 2.72, -7.331], [-12.576, 5.437, -7.335], [-4.718, 2.727, -7.302], [-6.305, 0.023, -7.272], [-3.132, 0.024, -7.271], [-9.441, -0.004, -5.439], [-11.009, 2.72, -5.438], [-6.301, 5.452, -5.396], [-7.872, 2.725, -5.434], [-3.136, 5.453, -5.395], [-4.718, 2.726, -5.411], [0.005, -0.004, -5.439], [-1.564, 2.725, -5.433], [-11.009, 4.534, -4.764], [-12.579, 1.812, -4.764], [-7.873, 4.537, -4.755], [-9.439, 1.811, -4.764], [-4.718, 4.544, -4.752], [-6.297, 1.825, -4.752], [-1.563, 4.537, -4.755], [-3.14, 1.825, -4.753], [-11.009, 4.54, -2.798], [-12.582, 1.816, -2.798], [-7.864, 4.54, -2.798], [-9.436, 1.816, -2.798], [-4.718, 4.54, -2.798], [-6.291, 1.816, -2.798], [-1.573, 4.54, -2.798], [-3.145, 1.816, -2.798], [-9.436, 0.0, -2.226], [-11.009, 2.724, -2.226], [-6.291, 5.448, -2.226], [-7.864, 2.724, -2.226], [-3.145, 5.448, -2.226], [-4.718, 2.724, -2.226], [0.0, 0.0, -2.226], [-1.573, 2.724, -2.226], [-9.436, 0.0, -0.334], [-11.009, 2.724, -0.334], [-6.291, 5.448, -0.334], [-7.864, 2.724, -0.334], [-3.145, 5.448, -0.334], [-4.718, 2.724, -0.334], [0.0, 0.0, -0.334], [-1.573, 2.724, -0.334], [-11.009, 4.54, 0.334], [-12.582, 1.816, 0.334], [-7.864, 4.54, 0.334], [-9.436, 1.816, 0.334], [-4.718, 4.54, 0.334], [-6.291, 1.816, 0.334], [-1.573, 4.54, 0.334], [-3.145, 1.816, 0.334], [-11.009, 4.54, 2.3], [-12.582, 1.816, 2.3], [-7.864, 4.54, 2.3], [-9.436, 1.816, 2.3], [-4.718, 4.54, 2.3], [-6.291, 1.816, 2.3], [-1.573, 4.54, 2.3], [-3.145, 1.816, 2.3], [-9.436, 0.0, 2.872], [-11.009, 2.724, 2.872], [-6.291, 5.448, 2.872], [-7.864, 2.724, 2.872], [-3.145, 5.448, 2.872], [-4.718, 2.724, 2.872], [0.0, 0.0, 2.872], [-1.573, 2.724, 2.872], [-9.418, -0.019, 4.743], [-10.996, 2.712, 4.773], [-6.288, 5.462, 4.78], [-7.842, 2.741, 4.758], [-3.16, 5.448, 4.765], [-4.73, 2.751, 4.781], [-0.009, -0.027, 4.732], [-1.588, 2.724, 4.772], [-10.999, 4.566, 5.385], [-12.593, 1.776, 5.327], [-7.842, 4.543, 5.499], [-9.37, 1.786, 5.379], [-4.733, 4.564, 5.526], [-6.29, 1.825, 5.495], [-1.593, 4.562, 5.425], [-3.193, 1.807, 5.421], [-11.003, 2.68, 7.498], [-1.537, 2.7, 7.622], [0.02, 5.4, 8.124], [-12.575, 1.752, 7.311], [-7.926, 2.728, 8.079], [-3.075, 0.049, 8.143], [-11.03, 4.506, 7.338], [-3.13, 1.825, 7.391], [-1.557, 4.525, 7.392], [-9.434, 1.774, 7.333], [-7.89, 4.564, 7.448], [-4.695, 4.615, 7.495], [-6.294, 1.858, 7.447], [-4.703, 2.767, 8.069], [-9.486, -0.014, 8.075], [-6.327, 0.066, 8.149], [-10.721, 3.598, 10.643], [-9.887, 5.444, 9.859], [-2.629, 3.491, 10.734], [-6.452, 5.56, 10.032], [-4.564, 2.711, 9.898], [-6.466, 3.472, 10.717], [-12.959, 2.888, 10.886], [-2.68, 5.595, 9.985], [-4.561, 0.799, 11.121], [-13.199, 0.675, 11.071], [-8.395, 0.734, 11.184], [-4.542, 3.402, 13.096], [-8.673, 3.416, 12.893], [-12.923, 3.404, 12.857], [-2.456, 4.878, 13.418], [-6.601, 4.869, 13.518], [-10.798, 4.89, 13.314], [-6.615, 2.092, 14.696], [-2.442, 2.064, 14.674], [-10.762, 2.076, 14.64], [-4.5, 4.744, 15.783], [-12.89, 4.717, 15.66], [-8.735, 4.732, 15.706], [-4.517, 1.963, 16.989], [-12.881, 1.932, 16.934], [-8.712, 1.942, 16.988], [-6.63, 3.431, 17.516], [-2.39, 3.42, 17.472], [-10.804, 3.421, 17.475], [-6.623, 0.656, 18.814], [-2.404, 0.641, 18.742], [-10.794, 0.649, 18.783], [-4.521, 3.332, 19.756], [-12.876, 3.321, 19.741], [-8.713, 3.29, 19.796]]}}, {"contact_face": "(110)", "contact_strains_percent": [3.1, -6.7], "area_angstrom2": 68.5, "formula": "Al32Ga49N68Y24", "electron_barrier_eV": 1.18, "hole_barrier_eV": 3.01, "interface_energy_J_per_m2": 0.42, "rough_electron_barrier_at_the_opposite_face_eV": 0.98, "k_mesh": [6, 2, 1], "largest_force_eV_per_angstrom": 0.126, "relaxation_settled": true, "thickest_mixed_layer_angstrom": 0.2, "contact_atoms": 42, "contact_atoms_over_3.6_angstrom_from_the_semiconductors": 27, "structure_from_the_learned_potential": {"lattice_angstrom": [[0.0, 5.448, 0.0], [-12.582, 0.0, 0.0], [-3.711, -0.769, 35.64]], "species": ["Ga", "Ga", "Ga", "Ga", "Ga", "Ga", "Y", "Y", "Y", "Y", "Y", "N", "N", "N", "N", "N", "N", "N", "Y", "N", "Ga", "Ga", "Ga", "Ga", "Ga", "Ga", "Ga", "N", "N", "N", "N", "N", "N", "N", "N", "Al", "Al", "Al", "Al", "Al", "Al", "Al", "Al", "N", "N", "N", "N", "N", "N", "N", "N", "Ga", "Ga", "Ga", "Ga", "Ga", "Ga", "Ga", "Ga", "N", "N", "N", "N", "N", "N", "N", "N", "Al", "Al", "Al", "Al", "Al", "Al", "Al", "Al", "N", "N", "N", "N", "N", "N", "N", "N", "Ga", "Ga", "Ga", "Ga", "Ga", "Ga", "Ga", "Ga", "N", "N", "N", "N", "N", "N", "N", "N", "Al", "Al", "Al", "Al", "Al", "Al", "Al", "Al", "N", "N", "N", "N", "N", "N", "N", "N", "Ga", "Ga", "Ga", "Ga", "Ga", "Ga", "Ga", "Ga", "Al", "Al", "Al", "N", "N", "Al", "Al", "N", "N", "N", "N", "N", "N", "Al", "Al", "Al", "N", "N", "Y", "Y", "N", "Y", "N", "Y", "Y", "Y", "Ga", "Ga", "Ga", "Ga", "Ga", "Ga", "Y", "Y", "Y", "Y", "Y", "Y", "Ga", "Ga", "Ga", "Ga", "Ga", "Ga", "Y", "Y", "Y", "Y", "Y", "Y"], "cartesian_positions_angstrom": [[-4.101, 0.352, -14.629], [-8.276, 0.19, -14.616], [-12.418, 0.312, -14.539], [-10.342, 4.166, -14.248], [-6.22, 4.21, -14.265], [-1.981, 4.168, -14.216], [-6.431, 1.491, -12.652], [-1.942, 1.263, -12.57], [-10.144, 1.328, -12.585], [-4.153, 4.181, -12.232], [-12.46, 3.873, -12.178], [-7.839, 2.293, -10.867], [-5.924, 0.121, -10.839], [-9.744, 0.115, -10.733], [-1.561, 2.71, -10.67], [-11.045, 2.74, -10.628], [-3.103, 0.046, -10.592], [-0.09, 5.42, -10.581], [-7.85, 4.491, -10.438], [-4.722, 2.831, -10.479], [0.004, 1.767, -9.865], [-9.447, 1.798, -9.851], [-3.166, 1.85, -9.843], [-6.231, 1.79, -9.829], [-1.628, 4.526, -9.826], [-11.035, 4.558, -9.819], [-4.699, 4.656, -9.677], [-7.853, 4.536, -8.002], [-9.433, 1.82, -7.928], [-0.001, 1.806, -7.924], [-6.29, 1.811, -7.907], [-3.141, 1.82, -7.904], [-1.585, 4.528, -7.897], [-11.015, 4.534, -7.904], [-4.716, 4.564, -7.809], [-9.403, 5.429, -7.347], [-7.865, 2.758, -7.34], [-11.01, 2.715, -7.316], [-0.002, 5.443, -7.308], [-1.566, 2.717, -7.304], [-6.343, 5.441, -7.295], [-4.717, 2.716, -7.288], [-3.128, 0.016, -7.264], [-9.435, -0.0, -5.458], [-11.01, 2.721, -5.443], [-6.304, 5.451, -5.424], [-7.866, 2.728, -5.453], [-3.14, 5.454, -5.408], [-4.72, 2.722, -5.424], [-0.0, -0.001, -5.437], [-1.57, 2.723, -5.433], [-11.003, 4.54, -4.76], [-12.578, 1.815, -4.75], [-7.873, 4.538, -4.754], [-9.434, 1.812, -4.762], [-4.725, 4.545, -4.751], [-6.301, 1.819, -4.752], [-1.566, 4.539, -4.745], [-3.143, 1.823, -4.742], [-11.009, 4.54, -2.798], [-12.582, 1.816, -2.798], [-7.864, 4.54, -2.798], [-9.436, 1.816, -2.798], [-4.718, 4.54, -2.798], [-6.291, 1.816, -2.798], [-1.573, 4.54, -2.798], [-3.145, 1.816, -2.798], [-9.436, 0.0, -2.226], [-11.009, 2.724, -2.226], [-6.291, 5.448, -2.226], [-7.864, 2.724, -2.226], [-3.145, 5.448, -2.226], [-4.718, 2.724, -2.226], [0.0, 0.0, -2.226], [-1.573, 2.724, -2.226], [-9.436, 0.0, -0.334], [-11.009, 2.724, -0.334], [-6.291, 5.448, -0.334], [-7.864, 2.724, -0.334], [-3.145, 5.448, -0.334], [-4.718, 2.724, -0.334], [0.0, 0.0, -0.334], [-1.573, 2.724, -0.334], [-11.009, 4.54, 0.334], [-12.582, 1.816, 0.334], [-7.864, 4.54, 0.334], [-9.436, 1.816, 0.334], [-4.718, 4.54, 0.334], [-6.291, 1.816, 0.334], [-1.573, 4.54, 0.334], [-3.145, 1.816, 0.334], [-11.009, 4.54, 2.3], [-12.582, 1.816, 2.3], [-7.864, 4.54, 2.3], [-9.436, 1.816, 2.3], [-4.718, 4.54, 2.3], [-6.291, 1.816, 2.3], [-1.573, 4.54, 2.3], [-3.145, 1.816, 2.3], [-9.436, 0.0, 2.872], [-11.009, 2.724, 2.872], [-6.291, 5.448, 2.872], [-7.864, 2.724, 2.872], [-3.145, 5.448, 2.872], [-4.718, 2.724, 2.872], [0.0, 0.0, 2.872], [-1.573, 2.724, 2.872], [-9.439, -0.004, 4.827], [-10.964, 2.766, 4.772], [-6.332, 5.424, 4.79], [-7.879, 2.721, 4.835], [-3.138, 5.427, 4.767], [-4.738, 2.692, 4.919], [0.015, 0.037, 4.752], [-1.582, 2.759, 4.718], [-11.041, 4.577, 5.477], [-12.561, 1.855, 5.452], [-7.899, 4.529, 5.538], [-9.456, 1.797, 5.468], [-4.74, 4.584, 5.362], [-6.375, 1.756, 5.453], [-1.511, 4.561, 5.366], [-3.075, 1.788, 5.289], [-4.639, 2.648, 7.378], [-1.272, 2.574, 7.52], [-3.064, 5.351, 7.755], [-1.532, 4.452, 7.34], [-4.659, 4.491, 7.369], [-11.267, 2.582, 7.605], [-7.899, 2.675, 8.089], [-3.01, 1.739, 7.405], [-11.154, 4.48, 7.503], [-6.245, 1.735, 7.543], [-7.87, 4.51, 7.541], [-9.545, 1.743, 7.57], [0.018, 1.832, 8.752], [-6.208, 5.306, 8.174], [-0.14, 5.284, 8.41], [-9.566, 5.286, 8.18], [-0.974, -0.418, 10.112], [-5.774, 5.217, 10.013], [-5.891, 1.945, 10.557], [-1.307, 1.795, 10.586], [-9.858, -0.25, 10.06], [-9.871, 1.934, 10.457], [-7.863, 2.68, 9.929], [-3.835, 4.823, 11.319], [-7.858, 4.642, 11.153], [-11.813, 4.761, 11.476], [-3.606, 2.101, 12.627], [-11.943, 2.075, 12.799], [-7.789, 2.01, 12.986], [-1.532, 0.672, 13.418], [-5.706, 0.629, 13.382], [-9.835, 0.655, 13.442], [-1.524, 3.415, 14.581], [-5.686, 3.396, 14.552], [-9.854, 3.405, 14.607], [-3.614, 0.77, 15.608], [-7.754, 0.732, 15.736], [-11.995, 0.76, 15.615], [-3.599, 3.534, 16.886], [-7.774, 3.508, 16.921], [-11.99, 3.526, 16.889], [-1.507, 2.052, 17.401], [-5.669, 2.069, 17.429], [-9.899, 2.059, 17.414], [-1.504, 4.815, 18.683], [-5.671, 4.832, 18.731], [-9.89, 4.827, 18.678], [-3.582, 2.157, 19.717], [-7.797, 2.184, 19.714], [-11.999, 2.135, 19.691]]}, "structure_relaxed_in_r2scan": {"lattice_angstrom": [[0.0, 5.448, 0.0], [-12.582, 0.0, 0.0], [-3.771, -0.815, 35.64]], "species": ["Ga", "Ga", "Ga", "Ga", "Ga", "Ga", "Y", "Y", "Y", "Y", "Y", "N", "N", "N", "N", "N", "N", "N", "Y", "N", "Ga", "Ga", "Ga", "Ga", "Ga", "Ga", "Ga", "N", "N", "N", "N", "N", "N", "N", "N", "Al", "Al", "Al", "Al", "Al", "Al", "Al", "Al", "N", "N", "N", "N", "N", "N", "N", "N", "Ga", "Ga", "Ga", "Ga", "Ga", "Ga", "Ga", "Ga", "N", "N", "N", "N", "N", "N", "N", "N", "Al", "Al", "Al", "Al", "Al", "Al", "Al", "Al", "N", "N", "N", "N", "N", "N", "N", "N", "Ga", "Ga", "Ga", "Ga", "Ga", "Ga", "Ga", "Ga", "N", "N", "N", "N", "N", "N", "N", "N", "Al", "Al", "Al", "Al", "Al", "Al", "Al", "Al", "N", "N", "N", "N", "N", "N", "N", "N", "Ga", "Ga", "Ga", "Ga", "Ga", "Ga", "Ga", "Ga", "Al", "Al", "Al", "N", "N", "Al", "Al", "N", "N", "N", "N", "N", "N", "Al", "Al", "Al", "N", "N", "Y", "Y", "N", "Y", "N", "Y", "Y", "Y", "Ga", "Ga", "Ga", "Ga", "Ga", "Ga", "Y", "Y", "Y", "Y", "Y", "Y", "Ga", "Ga", "Ga", "Ga", "Ga", "Ga", "Y", "Y", "Y", "Y", "Y", "Y"], "cartesian_positions_angstrom": [[-4.107, 0.341, -14.639], [-8.275, 0.198, -14.596], [-12.427, 0.306, -14.557], [-10.347, 4.135, -14.218], [-6.221, 4.183, -14.202], [-1.984, 4.164, -14.2], [-6.398, 1.507, -12.677], [-1.95, 1.277, -12.587], [-10.16, 1.337, -12.607], [-4.137, 4.186, -12.227], [-12.453, 3.879, -12.2], [-7.833, 2.295, -10.828], [-5.91, 0.136, -10.796], [-9.752, 0.129, -10.701], [-1.558, 2.705, -10.622], [-11.049, 2.744, -10.597], [-3.099, 0.04, -10.542], [-0.091, 5.417, -10.546], [-7.849, 4.511, -10.587], [-4.708, 2.836, -10.449], [0.005, 1.766, -9.868], [-9.445, 1.806, -9.85], [-3.166, 1.843, -9.84], [-6.229, 1.798, -9.828], [-1.621, 4.518, -9.826], [-11.038, 4.555, -9.821], [-4.696, 4.652, -9.673], [-7.854, 4.538, -8.004], [-9.434, 1.823, -7.91], [-0.003, 1.805, -7.898], [-6.289, 1.812, -7.888], [-3.139, 1.82, -7.876], [-1.584, 4.526, -7.87], [-11.016, 4.533, -7.886], [-4.717, 4.564, -7.793], [-9.399, 5.43, -7.369], [-7.864, 2.764, -7.359], [-11.009, 2.714, -7.322], [-0.001, 5.442, -7.31], [-1.566, 2.716, -7.301], [-6.348, 5.441, -7.312], [-4.719, 2.717, -7.295], [-3.129, 0.014, -7.267], [-9.433, -0.001, -5.453], [-11.008, 2.721, -5.429], [-6.303, 5.45, -5.418], [-7.865, 2.729, -5.447], [-3.14, 5.452, -5.393], [-4.72, 2.722, -5.411], [0.001, -0.002, -5.421], [-1.569, 2.721, -5.413], [-10.999, 4.54, -4.768], [-12.575, 1.813, -4.756], [-7.873, 4.537, -4.762], [-9.43, 1.811, -4.773], [-4.728, 4.544, -4.758], [-6.302, 1.818, -4.761], [-1.566, 4.537, -4.75], [-3.145, 1.822, -4.747], [-11.009, 4.54, -2.798], [-12.582, 1.816, -2.798], [-7.864, 4.54, -2.798], [-9.436, 1.816, -2.798], [-4.718, 4.54, -2.798], [-6.291, 1.816, -2.798], [-1.573, 4.54, -2.798], [-3.145, 1.816, -2.798], [-9.436, 0.0, -2.226], [-11.009, 2.724, -2.226], [-6.291, 5.448, -2.226], [-7.864, 2.724, -2.226], [-3.145, 5.448, -2.226], [-4.718, 2.724, -2.226], [0.0, 0.0, -2.226], [-1.573, 2.724, -2.226], [-9.436, 0.0, -0.334], [-11.009, 2.724, -0.334], [-6.291, 5.448, -0.334], [-7.864, 2.724, -0.334], [-3.145, 5.448, -0.334], [-4.718, 2.724, -0.334], [0.0, 0.0, -0.334], [-1.573, 2.724, -0.334], [-11.009, 4.54, 0.334], [-12.582, 1.816, 0.334], [-7.864, 4.54, 0.334], [-9.436, 1.816, 0.334], [-4.718, 4.54, 0.334], [-6.291, 1.816, 0.334], [-1.573, 4.54, 0.334], [-3.145, 1.816, 0.334], [-11.009, 4.54, 2.3], [-12.582, 1.816, 2.3], [-7.864, 4.54, 2.3], [-9.436, 1.816, 2.3], [-4.718, 4.54, 2.3], [-6.291, 1.816, 2.3], [-1.573, 4.54, 2.3], [-3.145, 1.816, 2.3], [-9.436, 0.0, 2.872], [-11.009, 2.724, 2.872], [-6.291, 5.448, 2.872], [-7.864, 2.724, 2.872], [-3.145, 5.448, 2.872], [-4.718, 2.724, 2.872], [0.0, 0.0, 2.872], [-1.573, 2.724, 2.872], [-9.428, 0.006, 4.785], [-10.968, 2.731, 4.759], [-6.302, 5.459, 4.779], [-7.853, 2.724, 4.815], [-3.176, 5.435, 4.72], [-4.747, 2.721, 4.761], [0.021, -0.008, 4.727], [-1.573, 2.722, 4.799], [-10.99, 4.542, 5.454], [-12.511, 1.794, 5.339], [-7.862, 4.549, 5.509], [-9.42, 1.808, 5.512], [-4.746, 4.535, 5.436], [-6.294, 1.805, 5.521], [-1.582, 4.608, 5.332], [-3.206, 1.781, 5.352], [-4.574, 2.756, 8.014], [-1.57, 2.75, 7.329], [-3.131, 5.411, 8.038], [-1.594, 4.564, 7.263], [-4.692, 4.532, 7.36], [-11.118, 2.768, 8.026], [-7.862, 2.732, 8.078], [-3.11, 1.766, 7.321], [-11.064, 4.554, 7.391], [-6.229, 1.806, 7.536], [-7.865, 4.56, 7.479], [-9.478, 1.814, 7.508], [-0.01, 1.804, 7.298], [-6.228, 5.378, 8.125], [-0.071, 5.454, 7.984], [-9.498, 5.398, 8.123], [-0.508, 0.113, 9.753], [-5.967, 5.256, 10.004], [-5.95, 1.95, 10.598], [-1.509, 1.772, 10.525], [-9.719, -0.152, 9.987], [-9.766, 1.941, 10.621], [-7.859, 2.721, 9.908], [-4.058, 4.726, 11.108], [-7.867, 4.632, 11.124], [-11.679, 4.681, 11.082], [-3.696, 1.992, 12.737], [-12.034, 1.976, 12.796], [-7.856, 1.95, 13.016], [-1.59, 0.508, 13.251], [-5.765, 0.524, 13.419], [-9.944, 0.521, 13.429], [-1.575, 3.301, 14.51], [-5.743, 3.3, 14.564], [-9.955, 3.297, 14.589], [-3.646, 0.67, 15.605], [-7.849, 0.657, 15.713], [-12.085, 0.654, 15.595], [-3.65, 3.455, 16.89], [-7.854, 3.433, 16.916], [-12.064, 3.438, 16.873], [-1.567, 1.967, 17.39], [-5.739, 1.981, 17.437], [-9.979, 1.968, 17.419], [-1.553, 4.74, 18.692], [-5.747, 4.756, 18.699], [-9.98, 4.747, 18.697], [-3.643, 2.093, 19.71], [-7.872, 2.124, 19.714], [-12.064, 2.08, 19.692]]}}, {"contact_face": "(111)", "contact_strains_percent": [5.9, -3.1], "area_angstrom2": 68.5, "formula": "Al32Ga50N71Y20", "electron_barrier_eV": 0.65, "hole_barrier_eV": 3.54, "interface_energy_J_per_m2": 0.53, "rough_electron_barrier_at_the_opposite_face_eV": 1.8, "k_mesh": [4, 4, 1], "largest_force_eV_per_angstrom": 0.113, "relaxation_settled": true, "thickest_mixed_layer_angstrom": 1.0, "contact_atoms": 38, "contact_atoms_over_3.6_angstrom_from_the_semiconductors": 16, "structure_from_the_learned_potential": {"lattice_angstrom": [[-6.291, 0.0, 0.0], [3.145, -10.896, 0.0], [1.711, -2.563, 35.123]], "species": ["Y", "Y", "Ga", "Ga", "Ga", "N", "N", "Y", "Y", "Ga", "Y", "Y", "N", "N", "N", "N", "N", "N", "N", "N", "Ga", "Ga", "Ga", "Ga", "Ga", "Ga", "Ga", "Ga", "N", "N", "N", "N", "N", "N", "N", "N", "Al", "Al", "Al", "Al", "Al", "Al", "Al", "Al", "N", "N", "N", "N", "N", "N", "N", "N", "Ga", "Ga", "Ga", "Ga", "Ga", "Ga", "Ga", "Ga", "N", "N", "N", "N", "N", "N", "N", "N", "Al", "Al", "Al", "Al", "Al", "Al", "Al", "Al", "N", "N", "N", "N", "N", "N", "N", "N", "Ga", "Ga", "Ga", "Ga", "Ga", "Ga", "Ga", "Ga", "N", "N", "N", "N", "N", "N", "N", "N", "Al", "Al", "Al", "Al", "Al", "Al", "Al", "Al", "N", "N", "N", "N", "N", "N", "N", "N", "Ga", "Ga", "Ga", "Ga", "Ga", "Ga", "Ga", "Ga", "Al", "Al", "Al", "N", "Al", "N", "N", "N", "N", "N", "N", "Al", "Al", "N", "Al", "Al", "N", "N", "N", "N", "Y", "Ga", "Y", "Ga", "Y", "Y", "Ga", "N", "Ga", "Ga", "Ga", "Y", "Y", "Y", "Y", "Ga", "Ga", "Ga", "Ga", "Y", "Y", "Y", "Y", "Ga", "Ga", "Ga", "Ga", "Y", "Y"], "cartesian_positions_angstrom": [[-2.288, -6.559, -15.233], [-4.302, -1.077, -15.088], [-1.202, -0.478, -14.769], [0.981, -6.004, -14.9], [-0.569, -4.655, -13.507], [-4.674, -0.488, -13.072], [-1.88, -6.122, -13.146], [-2.708, -9.56, -12.608], [-3.429, -4.67, -12.561], [0.182, -10.542, -12.607], [0.023, -1.948, -12.177], [-0.083, -7.213, -12.13], [3.14, -10.888, -10.65], [-4.745, -2.761, -10.635], [-1.596, -8.22, -10.633], [-0.011, -5.549, -10.524], [0.059, -10.876, -10.592], [1.558, -8.149, -10.591], [-1.53, -2.712, -10.562], [-3.194, -5.376, -10.443], [-4.667, -0.892, -9.935], [-1.663, -6.347, -9.85], [-0.002, -3.734, -9.85], [-1.566, -0.891, -9.854], [-3.128, -3.542, -9.815], [-3.196, -9.056, -9.819], [0.005, -9.099, -9.839], [1.592, -6.356, -9.788], [-4.707, -0.905, -7.96], [-1.588, -6.367, -7.898], [0.004, -3.648, -7.901], [-1.563, -0.9, -7.91], [-3.15, -9.082, -7.898], [-3.142, -3.608, -7.881], [-0.004, -9.084, -7.901], [1.571, -6.365, -7.857], [-3.149, -5.438, -7.308], [-4.723, -2.717, -7.325], [-1.561, -2.719, -7.315], [-6.278, -0.007, -7.329], [-0.01, -5.459, -7.306], [-1.574, -8.172, -7.308], [-3.144, -0.006, -7.321], [1.566, -8.176, -7.294], [-1.575, -8.174, -5.429], [-3.147, -5.442, -5.426], [-4.722, -2.718, -5.439], [1.57, -8.178, -5.42], [-0.006, -5.449, -5.425], [-1.569, -2.72, -5.433], [-3.147, -0.003, -5.44], [0.005, -0.002, -5.444], [-3.145, -9.084, -4.755], [1.571, -6.354, -4.756], [0.0, -3.63, -4.757], [-0.004, -9.084, -4.754], [-1.577, -6.355, -4.754], [-3.146, -3.625, -4.76], [-4.718, -0.908, -4.756], [-1.57, -0.906, -4.76], [-3.145, -9.08, -2.798], [1.573, -6.356, -2.798], [0.0, -3.632, -2.798], [0.0, -9.08, -2.798], [-1.573, -6.356, -2.798], [-3.145, -3.632, -2.798], [-4.718, -0.908, -2.798], [-1.573, -0.908, -2.798], [-1.573, -8.172, -2.226], [-3.145, -5.448, -2.226], [-4.718, -2.724, -2.226], [1.573, -8.172, -2.226], [0.0, -5.448, -2.226], [-1.573, -2.724, -2.226], [-3.145, 0.0, -2.226], [0.0, 0.0, -2.226], [-1.573, -8.172, -0.334], [-3.145, -5.448, -0.334], [-4.718, -2.724, -0.334], [1.573, -8.172, -0.334], [0.0, -5.448, -0.334], [-1.573, -2.724, -0.334], [-3.145, 0.0, -0.334], [0.0, 0.0, -0.334], [-3.145, -9.08, 0.334], [1.573, -6.356, 0.334], [0.0, -3.632, 0.334], [0.0, -9.08, 0.334], [-1.573, -6.356, 0.334], [-3.145, -3.632, 0.334], [-4.718, -0.908, 0.334], [-1.573, -0.908, 0.334], [-3.145, -9.08, 2.3], [1.573, -6.356, 2.3], [0.0, -3.632, 2.3], [0.0, -9.08, 2.3], [-1.573, -6.356, 2.3], [-3.145, -3.632, 2.3], [-4.718, -0.908, 2.3], [-1.573, -0.908, 2.3], [-1.573, -8.172, 2.872], [-3.145, -5.448, 2.872], [-4.718, -2.724, 2.872], [1.573, -8.172, 2.872], [0.0, -5.448, 2.872], [-1.573, -2.724, 2.872], [-3.145, 0.0, 2.872], [0.0, 0.0, 2.872], [-1.603, -8.163, 4.879], [-3.158, -5.44, 4.785], [-4.696, -2.722, 4.827], [1.555, -8.145, 4.764], [0.026, -5.46, 4.77], [-1.576, -2.723, 4.778], [-3.126, -0.02, 4.79], [-0.014, -0.004, 4.774], [-3.232, -9.103, 5.4], [1.587, -6.352, 5.49], [-0.014, -3.648, 5.365], [0.024, -9.091, 5.342], [-1.569, -6.277, 5.398], [-3.106, -3.653, 5.445], [-4.732, -0.882, 5.371], [-1.546, -0.936, 5.45], [-1.631, -8.154, 7.366], [0.044, -5.436, 7.988], [-3.13, -0.027, 7.74], [0.009, -3.634, 7.316], [-4.704, -2.749, 7.565], [-4.724, -0.908, 7.419], [-3.232, -9.053, 7.394], [-1.545, -6.328, 7.414], [-1.53, -0.891, 7.465], [1.597, -6.378, 7.471], [-0.061, -9.12, 7.356], [-3.112, -10.826, 8.103], [1.465, -8.186, 8.091], [-3.101, -3.648, 7.517], [-1.49, -2.71, 8.087], [-3.108, -5.508, 8.177], [-2.823, -10.53, 9.891], [-1.201, -2.756, 9.889], [0.982, -8.355, 9.872], [-3.075, -5.594, 10.029], [-1.14, -9.226, 10.706], [-0.169, -4.379, 10.274], [-3.076, -3.536, 10.986], [1.926, -9.749, 10.813], [1.55, -6.605, 11.151], [0.134, -1.494, 11.283], [-1.721, -6.251, 11.45], [-5.248, -3.623, 11.574], [-2.839, -0.595, 11.839], [-1.252, -10.379, 13.546], [-2.701, -4.954, 13.614], [0.363, -4.241, 13.57], [1.944, -9.78, 13.835], [-2.773, -2.041, 14.434], [-1.234, -7.478, 14.201], [-4.393, -6.823, 14.357], [-5.88, -1.387, 14.579], [0.533, -5.714, 16.285], [-1.121, -0.255, 16.466], [-1.125, -10.497, 16.563], [-2.664, -5.121, 16.562], [0.53, -2.791, 17.236], [2.154, -8.254, 17.232], [-0.936, -7.581, 17.265], [-2.643, -2.125, 17.424], [-2.354, -6.559, 19.25], [-4.155, -1.094, 19.305], [-0.84, -0.51, 19.522], [0.709, -5.757, 19.22]]}, "structure_relaxed_in_r2scan": {"lattice_angstrom": [[-6.291, 0.0, 0.0], [3.145, -10.896, 0.0], [1.631, -2.448, 35.034]], "species": ["Y", "Y", "Ga", "Ga", "Ga", "N", "N", "Y", "Y", "Ga", "Y", "Y", "N", "N", "N", "N", "N", "N", "N", "N", "Ga", "Ga", "Ga", "Ga", "Ga", "Ga", "Ga", "Ga", "N", "N", "N", "N", "N", "N", "N", "N", "Al", "Al", "Al", "Al", "Al", "Al", "Al", "Al", "N", "N", "N", "N", "N", "N", "N", "N", "Ga", "Ga", "Ga", "Ga", "Ga", "Ga", "Ga", "Ga", "N", "N", "N", "N", "N", "N", "N", "N", "Al", "Al", "Al", "Al", "Al", "Al", "Al", "Al", "N", "N", "N", "N", "N", "N", "N", "N", "Ga", "Ga", "Ga", "Ga", "Ga", "Ga", "Ga", "Ga", "N", "N", "N", "N", "N", "N", "N", "N", "Al", "Al", "Al", "Al", "Al", "Al", "Al", "Al", "N", "N", "N", "N", "N", "N", "N", "N", "Ga", "Ga", "Ga", "Ga", "Ga", "Ga", "Ga", "Ga", "Al", "Al", "Al", "N", "Al", "N", "N", "N", "N", "N", "N", "Al", "Al", "N", "Al", "Al", "N", "N", "N", "N", "Y", "Ga", "Y", "Ga", "Y", "Y", "Ga", "N", "Ga", "Ga", "Ga", "Y", "Y", "Y", "Y", "Ga", "Ga", "Ga", "Ga", "Y", "Y", "Y", "Y", "Ga", "Ga", "Ga", "Ga", "Y", "Y"], "cartesian_positions_angstrom": [[-2.252, -6.615, -15.204], [-4.233, -1.161, -15.075], [-1.157, -0.546, -14.784], [1.013, -6.069, -14.89], [-0.541, -4.712, -13.51], [-4.67, -0.524, -13.076], [-1.861, -6.198, -13.105], [-2.618, -9.553, -12.634], [-3.379, -4.714, -12.59], [0.186, -10.492, -12.64], [0.02, -1.946, -12.222], [-0.046, -7.228, -12.134], [3.149, -10.882, -10.628], [-4.756, -2.754, -10.609], [-1.59, -8.214, -10.592], [-0.008, -5.551, -10.475], [0.06, -10.874, -10.582], [1.559, -8.144, -10.534], [-1.53, -2.712, -10.547], [-3.19, -5.376, -10.428], [-4.667, -0.893, -9.954], [-1.658, -6.351, -9.857], [-0.007, -3.73, -9.861], [-1.563, -0.89, -9.872], [-3.137, -3.54, -9.834], [-3.19, -9.061, -9.829], [0.006, -9.102, -9.838], [1.596, -6.349, -9.778], [-4.709, -0.904, -7.948], [-1.59, -6.368, -7.877], [0.002, -3.645, -7.884], [-1.563, -0.899, -7.899], [-3.149, -9.085, -7.884], [-3.144, -3.608, -7.87], [-0.005, -9.084, -7.878], [1.574, -6.363, -7.826], [-3.147, -5.435, -7.313], [-4.724, -2.715, -7.337], [-1.563, -2.717, -7.328], [-6.278, -0.007, -7.338], [-0.011, -5.457, -7.316], [-1.576, -8.173, -7.314], [-3.144, -0.007, -7.329], [1.568, -8.177, -7.302], [-1.575, -8.173, -5.417], [-3.145, -5.44, -5.414], [-4.722, -2.719, -5.431], [1.572, -8.178, -5.409], [-0.006, -5.448, -5.416], [-1.569, -2.72, -5.425], [-3.146, -0.004, -5.428], [0.006, -0.002, -5.434], [-3.144, -9.084, -4.763], [1.572, -6.353, -4.767], [0.0, -3.631, -4.767], [-0.003, -9.084, -4.763], [-1.576, -6.354, -4.762], [-3.146, -3.623, -4.768], [-4.717, -0.909, -4.764], [-1.569, -0.907, -4.769], [-3.145, -9.08, -2.798], [1.573, -6.356, -2.798], [0.0, -3.632, -2.798], [0.0, -9.08, -2.798], [-1.573, -6.356, -2.798], [-3.145, -3.632, -2.798], [-4.718, -0.908, -2.798], [-1.573, -0.908, -2.798], [-1.573, -8.172, -2.226], [-3.145, -5.448, -2.226], [-4.718, -2.724, -2.226], [1.573, -8.172, -2.226], [0.0, -5.448, -2.226], [-1.573, -2.724, -2.226], [-3.145, 0.0, -2.226], [0.0, 0.0, -2.226], [-1.573, -8.172, -0.334], [-3.145, -5.448, -0.334], [-4.718, -2.724, -0.334], [1.573, -8.172, -0.334], [0.0, -5.448, -0.334], [-1.573, -2.724, -0.334], [-3.145, 0.0, -0.334], [0.0, 0.0, -0.334], [-3.145, -9.08, 0.334], [1.573, -6.356, 0.334], [0.0, -3.632, 0.334], [0.0, -9.08, 0.334], [-1.573, -6.356, 0.334], [-3.145, -3.632, 0.334], [-4.718, -0.908, 0.334], [-1.573, -0.908, 0.334], [-3.145, -9.08, 2.3], [1.573, -6.356, 2.3], [0.0, -3.632, 2.3], [0.0, -9.08, 2.3], [-1.573, -6.356, 2.3], [-3.145, -3.632, 2.3], [-4.718, -0.908, 2.3], [-1.573, -0.908, 2.3], [-1.573, -8.172, 2.872], [-3.145, -5.448, 2.872], [-4.718, -2.724, 2.872], [1.573, -8.172, 2.872], [0.0, -5.448, 2.872], [-1.573, -2.724, 2.872], [-3.145, 0.0, 2.872], [0.0, 0.0, 2.872], [-1.592, -8.159, 4.818], [-3.148, -5.432, 4.774], [-4.688, -2.724, 4.764], [1.542, -8.159, 4.756], [0.024, -5.445, 4.759], [-1.578, -2.716, 4.766], [-3.141, -0.027, 4.768], [-0.0, -0.011, 4.768], [-3.212, -9.098, 5.388], [1.589, -6.349, 5.466], [0.013, -3.611, 5.387], [0.004, -9.119, 5.374], [-1.562, -6.288, 5.402], [-3.127, -3.627, 5.491], [-4.722, -0.926, 5.447], [-1.561, -0.919, 5.462], [-1.625, -8.162, 7.478], [0.072, -5.394, 7.949], [-3.147, -0.069, 7.956], [0.025, -3.62, 7.29], [-4.706, -2.782, 8.012], [-4.723, -0.938, 7.416], [-3.237, -9.034, 7.349], [-1.517, -6.333, 7.405], [-1.535, -0.872, 7.44], [1.602, -6.369, 7.428], [-0.068, -9.145, 7.359], [-3.097, -10.826, 8.066], [1.46, -8.175, 8.057], [-3.08, -3.657, 7.476], [-1.476, -2.698, 8.044], [-3.097, -5.495, 8.146], [-2.772, -10.424, 9.828], [-1.161, -2.701, 9.855], [0.981, -8.269, 9.832], [-3.019, -5.648, 9.997], [-1.109, -9.158, 10.696], [0.064, -4.202, 10.221], [-3.1, -3.509, 10.807], [1.998, -9.642, 10.782], [1.622, -6.623, 11.152], [0.21, -1.458, 11.177], [-1.602, -6.152, 11.368], [-5.188, -3.513, 11.731], [-2.809, -0.587, 11.643], [-1.263, -10.41, 13.458], [-2.737, -4.952, 13.548], [0.263, -4.271, 13.527], [1.912, -9.77, 13.736], [-2.81, -2.031, 14.306], [-1.289, -7.5, 14.074], [-4.41, -6.807, 14.347], [-5.966, -1.399, 14.497], [0.526, -5.71, 16.249], [-1.157, -0.236, 16.372], [-1.126, -10.498, 16.462], [-2.656, -5.088, 16.453], [0.478, -2.77, 17.156], [2.148, -8.224, 17.16], [-0.955, -7.588, 17.187], [-2.662, -2.135, 17.303], [-2.331, -6.531, 19.186], [-4.228, -1.038, 19.188], [-0.92, -0.511, 19.523], [0.675, -5.705, 19.162]]}}], "notes_on_the_results": {"notes": ["the search could add or remove atoms at the chemical potentials given, as if from a reservoir, and the interface energy includes what that gained; had the two crystals been their only source, with pure elements left over or the alloy's proportions shifted, the same cells would give 1.28 J/m², or less if those elements reacted in turn"]}, "run_times": ["structure search with the learned potential PET-MAD, 5 runs (171 to 179 atoms): 676 to 1,054 s each on 16 vCPUs (AMD EPYC).", "r²SCAN relaxation in our DFT code, 3 runs (173 to 175 atoms): 387 to 648 s each on 16 vCPUs (AMD EPYC, Intel Xeon).", "r²SCAN single point in our DFT code (175 atoms): 1,016 s on 16 vCPUs (Intel Xeon).", "r²SCAN single point in our DFT code, 2 runs (173 atoms): 136 to 181 s each on 16 vCPUs (AMD EPYC)."]}